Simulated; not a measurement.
{"formula": "Fe(SCN)2", "space_group": "C2/m", "property": "one free layer's structure and bands, and the energy to peel it off the crystal", "method": {"name": "r²SCAN+rVV10, with HSE06 for the gap that is marked so", "program": "dft", "known_error": "Layers with moments or a Hubbard U are all but untested against measurement, and in our tests of r²SCAN+rVV10 on others its exfoliation energies lay within the wide scatter of measurements for three crystals and 35% under the one measurement for a fourth, the gaps of 11 monolayers were on average a fifth narrower than tunnelling spectra give on a substrate (which itself narrows them), and the ionisation energies of three dichalcogenides were within 0.15 eV of the usual values on a substrate, so that with the narrow gaps their affinities came out 0.4 to 0.6 eV too large, while wide-gap BN's ionisation energy was 1.5 eV too small. Those tests were all without HSE06."}, "notes": ["The gap is called direct or indirect in the zone of the layer's magnetic cell.", "Here k is in the reciprocal vectors of the layer's cell.", "The layer's values leave out spin–orbit coupling.", "The free layer keeps the order of spins that it has within the crystal, and no other was tried.", "The crystal's spins or orbitals distort it. The bulk structure given here averages that out, but the layer keeps it, and its strain and contacts are counted from the distorted crystal.", "The shortest contact between the crystal's layers is C–S.", "The layer was relaxed with about 14 Å of vacuum between its images, keeping its symmetry, and wasn't tested for distortions or unstable vibrations. Its cell is converged to about 0.3% by its stress, with any steps made between relaxations in fixed cells.", "The space group and the ground state are the bulk crystal's, as are the sizes of the errors in the later notes, though their warnings about the method hold for the layer too.", "The remaining notes are on the crystal's structure and ground state.", "Without a U, the gap in r²SCAN+rVV10 of a compound with moments on an open d shell can be several times too narrow.", "r²SCAN+rVV10 can choose the wrong magnetic order, or give one to a crystal that really has none."], "caution": "Some of these results are doubtful; see the notes after them.", "values": {"exfoliation_energy_meV_per_Å2": 14.6, "exfoliation_energy_meV_per_atom": 41, "layer_band_gap_eV": 0.82, "layer_gap_is_direct": null, "layer_least_direct_gap_eV": 0.85, "layer_least_direct_gap_at": "Γ", "layer_band_gap_hse06_eV": 3.02, "layer_ionisation_energy_eV": 5.21, "layer_electron_affinity_eV": 4.4, "layer_magnetic_order": "antiferromagnetic", "layer_thickness_between_outermost_nuclei_Å": 3.23, "layer_strain_when_freed_percent": {"least": -0.3, "greatest": 0.2}, "layer_spacing_in_the_crystal_Å": 5.89, "shortest_contact_between_layers_Å": 3.56}, "structure": {"free_layer": {"layer_group_in_its_standard_setting": "p-1", "cell": {"a": 5.597, "b": 7.374, "gamma": 109.41}, "columns": ["element", "x", "y", "height_Å", "moment_within_its_sphere_μB"], "atoms": [["Fe", 0.0, 0.0, 0.0, 3.23], ["Fe", 0.0, 0.5, 0.0, -3.23], ["C", 0.4588, 0.3655, -1.279, 0.0], ["C", 0.4588, 0.8655, -1.279, 0.0], ["C", 0.5412, 0.1345, 1.279, 0.0], ["C", 0.5412, 0.6345, 1.279, 0.0], ["N", 0.6746, 0.4207, -1.02, -0.01], ["N", 0.6746, 0.9207, -1.02, 0.01], ["N", 0.3254, 0.0793, 1.02, 0.01], ["N", 0.3254, 0.5793, 1.02, -0.01], ["S", 0.1545, 0.2895, -1.613, 0.0], ["S", 0.1545, 0.7895, -1.613, 0.0], ["S", 0.8455, 0.2105, 1.613, 0.0], ["S", 0.8455, 0.7105, 1.613, 0.0]], "relaxed_in": "r²SCAN+rVV10"}, "bulk_crystal": {"cell": {"a": 10.538, "b": 3.7, "c": 6.096, "beta": 104.9}, "sites": [["Fe", "2a", 0, 0, 0], ["C", "4i", 0.2387, 0, 0.7837], ["N", "4i", 0.1373, 0, 0.8283], ["S", "4i", 0.3826, 0, 0.7266]], "relaxed_in": "r²SCAN+rVV10", "starting_structure": "a measured one from the Crystallography Open Database"}}, "ground_state": {"method": "r²SCAN+rVV10", "program": "dft", "energy_above_hull_meV_per_atom": 365, "magnetic_order": "antiferromagnetic"}, "notes_on_the_results": {"notes": ["The layer's gap comes out indirect, with its valence top at Γ and its conduction bottom at k = (0, 0.5), but by under 0.1 eV, too little for the method to settle.", "In HSE06, by the DFT code, at the same positions and without spin–orbit coupling, the layer's gap is 3.02 eV. The crystal's gap in HSE06 is 2.92 eV.", "The cell given is the layer's magnetic one, with 2 times the area of its chemical cell.", "The remaining notes are on the crystal's structure and ground state.", "In its magnetic order, a distortion shifts atoms by up to 0.01 Å, which is averaged out in the structure that is given."]}, "run_times": {"this_property": ["r²SCAN+rVV10 single point, 2 runs (14 atoms, spin-polarised): 24 s (30 k-points, cell with vacuum) and 42 s (210 k-points) on 4 vCPUs.", "r²SCAN+rVV10 single point, 6 runs (14 atoms, spin-polarised): from 9 s to 30 s (both of those: 210 k-points) on 16 vCPUs, summing to 1.8 min.", "r²SCAN+rVV10 single point (14 atoms, 210 k-points, spin-polarised): 3 s on one H100 GPU.", "r²SCAN+rVV10 relaxation in a fixed cell, 3 runs (14 atoms, 30 k-points, spin-polarised, cell with vacuum, 4 steps): 18 to 38 s each on 16 vCPUs (AMD EPYC), summing to 80 s.", "r²SCAN+rVV10 relaxation in a fixed cell, 2 runs (14 atoms, 30 k-points, spin-polarised, cell with vacuum): 5 s (6 steps) and 5 s (5 steps) on one H100 GPU.", "r²SCAN+rVV10 single point with band energies, 2 runs (14 atoms, 30 k-points, spin-polarised, cell with vacuum): 26 s (bands at 62 k-points) and 39 s (bands at 136 k-points) on 16 vCPUs (AMD EPYC).", "HSE06 single point with band energies (14 atoms, 12 k-points, bands at 4 k-points, spin-polarised, cell with vacuum): 35 s on 32 vCPUs (AMD EPYC).", "HSE06 single point with band energies (14 atoms, 36 k-points, bands at 5 k-points, spin-polarised): 46 s on 16 vCPUs (AMD EPYC).", "Together these used 1.7 vCPU-hours and 13 s of an H100."]}}